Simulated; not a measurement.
{"formula": "HoCuIn", "space_group": "P-62m", "property": "electric field gradients and quadrupole couplings", "method": {"name": "r²SCAN", "program": "our DFT code", "known_error": "In our tests on 74 crystals, 83 quadrupole couplings of various elements lay typically 10% from the measured ones, and within 25% four times in five, though small ones can be far off."}, "notes": ["The gradients are for atoms at rest. Vzz is the tensor's principal value of largest size. A coupling is the size of eQVzz/h, for the isotope's tabulated quadrupole moment Q (Stone, IAEA, INDC(NDS)-0833, 2021). A site's number counts its element's sites in the structure's order.", "Spin–orbit coupling is left out, which can move the gradients at and beside In. In our tests it moved some heavy elements' by next to nothing, and Bi's in Bi₂Se₃ by over half.", "In our tests on five metals of lanthanides with 4f in the core, each relaxed in both codes, our DFT code's and VASP's gradients at atoms other than the lanthanide and Pt differed by up to a quarter, and small ones and their asymmetries by more.", "Any hyperfine field from the 4f moments of Ho is left out.", "The remaining notes are on the crystal's structure and ground state.", "Ho is calculated as trivalent, with its 4f electrons held in the core, so their moment and levels are left out. Its PAW file is pslibrary's, regenerated with an added f projector that was set by agreement with VASP."], "caution": "Some of these results are doubtful; see the notes after them.", "values": {"sites": {"Ho": {"Vzz_1e21_V_per_m2": null}, "Cu1": {"Vzz_1e21_V_per_m2": 2.44, "asymmetry": 0.0, "Vzz_axis": "along c", "isotope": "63Cu", "quadrupole_coupling_size_MHz": 13.0, "highest_NQR_line_MHz": 6.5}, "Cu2": {"Vzz_1e21_V_per_m2": 2.9, "asymmetry": 0.0, "Vzz_axis": "along c", "isotope": "63Cu", "quadrupole_coupling_size_MHz": 15.4, "highest_NQR_line_MHz": 7.71}, "In": {"Vzz_1e21_V_per_m2": -6.81, "asymmetry": 0.13, "isotope": "115In", "quadrupole_coupling_size_MHz": 127, "highest_NQR_line_MHz": 21.1}}}, "structure": {"cell": {"a": 7.445, "c": 3.84}, "sites": [["Ho", "3f", 0.4097, 0, 0], ["Cu", "1a", 0, 0, 0], ["Cu", "2d", "1/3", "2/3", 0.5], ["In", "3g", 0.7439, 0, 0.5]], "relaxed_in": "r²SCAN", "starting_structure": "a calculated one from the Materials Project"}, "ground_state": {"method": "r²SCAN", "program": "our DFT code", "energy_above_hull_meV_per_atom": 0, "magnetic_order_without_4f_moments": "none"}, "notes_on_the_results": {"notes": ["In 10²¹ V/m², Vzz comes out as −5.65 (asymmetry 0.73) at Ho. That isn't given as a value, since the 4f electrons are frozen as a round shell, which leaves out their own gradient.", "At Cu1, a coarser mesh of k-points changes the gradient by 25%.", "By Löwdin's projections, Cu1's d orbitals hold 9.71 electrons, and dxy + dx²−y² − (dxz + dyz)/2 − dz² is +0.01, with z along the axis of Vzz; Cu2's d orbitals hold 9.68 electrons, and dxy + dx²−y² − (dxz + dyz)/2 − dz² is 0.00, with z along the axis of Vzz. These counts move charge from anions to cations, so they compare only between sites with like neighbours, and to about 0.03 electron. A positive imbalance makes Vzz more positive, but uneven p orbitals, which aren't counted, often outweigh it.", "At In, a coarser mesh of k-points may change the gradient by up to a quarter, or by 0.04 × 10²¹ V/m² where it is small."]}, "run_times": {"this_property": ["Our DFT code, r²SCAN single point with electric field gradients (9 atoms, 2,541 k-points): 25 s on 16 vCPUs (AMD EPYC).", "Our DFT code, r²SCAN single point with electric field gradients (9 atoms, 1,377 k-points): 73 s on 4 vCPUs (AMD EPYC).", "Our DFT code, r²SCAN single point (9 atoms, 637 k-points): 47 s on 4 vCPUs (AMD EPYC).", "Together these used 15 vCPU-minutes."]}}